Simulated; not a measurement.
{"formula": "C28H36N2", "space_group": "P-1", "property": "band gap", "method": {"name": "HSE06, without phonons or spin–orbit coupling, but for the values that name the coupling", "program": "dft", "known_error": "In our tests on crystals of molecules or rare-gas atoms, HSE06's gap was 2 to 4.6 eV narrower than our G₀W₀'s and 3.8 narrower than one measured band gap, though 0.3 above one edge of absorption."}, "notes": ["Coordinates of k are in the reciprocal axes of the conventional cell."], "structure": {"cell": {"a": 6.007, "b": 9.71, "c": 10.498, "alpha": 74.07, "beta": 78.51, "gamma": 78.48}, "sites": [["C", "2i", 0.0084, 0.1348, 0.326], ["C", "2i", 0.0484, 0.8149, 0.9057], ["C", "2i", 0.0543, 0.8221, 0.4413], ["C", "2i", 0.0693, 0.9242, 0.5263], ["C", "2i", 0.0537, 0.3335, 0.8131], ["C", "2i", 0.1226, 0.8655, 0.7693], ["C", "2i", 0.1586, 0.2401, 0.0475], ["C", "2i", 0.165, 0.6655, 0.4943], ["C", "2i", 0.2159, 0.189, 0.28], ["C", "2i", 0.248, 0.289, 0.8981], ["C", "2i", 0.2885, 0.241, 0.144], ["C", "2i", 0.3762, 0.4188, 0.8679], ["C", "2i", 0.4014, 0.6571, 0.511], ["C", "2i", 0.413, 0.1606, 0.8558], ["H", "2i", -0.0383, 0.244, 0.8226], ["H", "2i", 0.07, 0.576, 0.1599], ["H", "2i", 0.0702, 0.6169, 0.5913], ["H", "2i", 0.1249, 0.1808, 0.563], ["H", "2i", 0.1557, 0.8186, 0.976], ["H", "2i", 0.1357, 0.8634, 0.3388], ["H", "2i", 0.128, 0.367, 0.7077], ["H", "2i", 0.1636, 0.5983, 0.4264], ["H", "2i", 0.2497, 0.9392, 0.5135], ["H", "2i", 0.2627, 0.5119, 0.8971], ["H", "2i", 0.2853, 0.9067, 0.7367], ["H", "2i", 0.3207, 0.1944, 0.3511], ["H", "2i", 0.326, 0.0661, 0.8779], ["H", "2i", 0.4379, 0.4512, 0.7604], ["H", "2i", 0.4497, 0.2835, 0.1137], ["H", "2i", 0.4384, 0.8711, 0.0912], ["H", "2i", 0.5259, 0.3942, 0.9191], ["H", "2i", 0.4739, 0.1893, 0.748], ["N", "2i", 0.4102, 0.3459, 0.4777]], "relaxed_in": "r²SCAN+rVV10", "starting_structure": "a measured one from the Crystallography Open Database"}, "values": {"band_gap_eV": 5.23, "gap_type": "indirect", "valence_top_at": "zone-boundary point k = (0, 0, 0.5)", "conduction_bottom_at": "Γ", "least_direct_gap_eV": 5.26, "least_direct_gap_at": "zone-boundary point k = (0, 0, 0.5)", "band_gap_with_spin_orbit_eV": 5.23}, "ground_state": {"method": "r²SCAN+rVV10", "program": "dft", "energy_above_hull_meV_per_atom": 117, "band_gap_eV": 4.44, "magnetic_order": "none"}, "notes_on_the_results": {"notes": ["Spin–orbit coupling doesn't change the gap in r²SCAN on this structure, and so is taken not to change HSE06's.", "The remaining notes are on the crystal's structure and ground state.", "Its volume ends 7% smaller than in the measured structure from which it began. The calculation leaves out thermal and zero-point expansion."]}, "run_times": {"this_property": ["HSE06 single point with band energies (66 atoms, 12 k-points, bands at 9 k-points): 33 s on 16 vCPUs (AMD EPYC).", "r²SCAN single point, 2 runs (66 atoms): 10 s (24 k-points) and 15 s (72 k-points) on 16 vCPUs (AMD EPYC).", "r²SCAN single point with band energies, 2 runs (66 atoms, 24 k-points): 13 s (bands at 53 k-points) and 20 s (bands at 85 k-points) on 16 vCPUs (AMD EPYC).", "r²SCAN+SOC single point with band energies (66 atoms, 24 k-points, with a search for the band edges over many further k-points): 27 s on 16 vCPUs (Intel Xeon).", "Together these used 31 vCPU-minutes.", "Of these, the runs added for a study of the band edges with spin–orbit coupling (methods run: r²SCAN, r²SCAN+SOC) used 23 vCPU-minutes.", "A calculation may also rest on runs that weren't added for it."]}}